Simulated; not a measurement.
{"formula": "Y4GeO8", "space_group": "Pnma", "property": "point defect", "of": {"defect": "Cl on O's site", "site": ["O", "4c", 0.1214, 0.25, 0.7764]}, "method": {"name": "r²SCAN supercell at one k-point, searched from several starting structures in PBEsol, corrected for its size, and set against HSE06's band edges", "program": "VASP 6.6.1, with our DFT code for the band edges and the permittivity, and pydefect 0.10.1 for the correction"}, "notes": ["The remaining notes are on the crystal's structure and ground state.", "The gap in r²SCAN is typically 20 to 30% too narrow, by our tests."], "caution": "Some of these results are doubtful; see the notes after them.", "values": {"host_band_gap_eV": 5.0, "stable_charges": [1, -1], "transition_levels": [{"charges": "+1/-1", "above_valence_band_eV": 3.57, "below_conduction_band_eV": 1.44}], "formation_energy_with_fermi_level_at_valence_band_top_eV": {"+1": -0.32, "-1": 6.81}, "formation_energy_with_fermi_level_in_mid_gap_eV": 2.18, "growth_for_these_energies": {"favours_the_defect": "most", "chemical_potentials_from_elements_at_0_K_eV": {"Cl": -2.14, "O": -3.01}, "in_equilibrium_with": ["elemental Ge", "solid YOCl from the Materials Project"]}}, "structure": {"cell": {"a": 18.201, "b": 7.098, "c": 5.438}, "sites": [["Y", "4c", 0.0202, 0.25, 0.0251], ["Y", "4c", 0.2157, 0.25, 0.0289], ["Y", "8d", 0.0975, 0.0067, 0.531], ["Ge", "4c", 0.3205, 0.25, 0.491], ["O", "4c", 0.1215, 0.25, 0.2767], ["O", "4c", 0.1214, 0.25, 0.7764], ["O", "4c", 0.3356, 0.25, 0.8132], ["O", "4c", 0.4016, 0.25, 0.3114], ["O", "8d", 0.0095, 0.5258, 0.2575], ["O", "8d", 0.2261, 0.5557, 0.8645]], "relaxed_in": "r²SCAN", "starting_structure": "a guess, made by putting other elements into another crystal's structure, and relaxing or resizing it with learned potentials"}, "ground_state": {"method": "r²SCAN", "program": "our DFT code", "energy_above_hull_meV_per_atom": 0, "magnetic_order": "none"}, "notes_on_the_results": {"notes": ["Charges from +1 to −1 were calculated, in a supercell of 104 atoms whose images lie 8.9 Å apart. There, at one mean-value k-point, away from Γ, VASP relaxed 13 defect structures with PBEsol, and then, with r²SCAN, the best at each charge that the defect held. A relaxation stops, often at its first step in the second functional, once it is predicted to gain under 4 meV more in the first or 8 meV in the second, and that gain is counted. One that runs out of steps may have up to 50 meV left. The size correction (after Kumagai and Oba) uses a static permittivity of 11.3 to 15.3 by axis. Of three sites it is on the one that is lowest at a charge of +1, by 0.05 and 0.19 eV in PBEsol. Its other charges were started only there, and on another site its levels may differ. Of the six sites that O has, only three were calculated.", "Aligned by the mean electrostatic potential, HSE06's valence-band top lies 0.72 eV below r²SCAN's, and its conduction-band bottom 0.29 eV above r²SCAN's, whose gap is 3.99 eV with the supercell's settings. Unless it is said below, a deep level stays put while those edges move, so its depth changes by that edge's shift.", "The level (+1/−1) takes more than one electron at once (negative U), and there the charge 0 lies 0.11 eV higher with its electron self-trapped (and its self-interaction taken out).", "At a charge of +1, it has 4 Y at 2.52 to 2.74 Å and 4 O at 2.70 to 2.94 Å, where O had 4 Y at 2.20 to 2.29 Å and 4 O at 2.72 to 2.93 Å, and lies 0.4 Å off the site. At a charge of −1, it has 4 Y at 2.53 to 2.76 Å and 4 O at 2.70 to 2.93 Å, where O had 4 Y at 2.20 to 2.29 Å and 4 O at 2.72 to 2.93 Å, and lies 0.6 Å off the site.", "The following capture's numbers are only for information, and aren't settled, since one of its two states is never stable. At a charge of 0 the defect can capture a hole from the valence-band top, which frees 3.68 eV. The atoms then move, by 4.1 amu^½ Å in mass-weighted distance, and give 1.83 eV to phonons, so the emission peaks at 1.85 eV. Of that relaxation, 0.09 eV is the correction for the cell's size, mostly for the ions' polarisation beyond it. The motion and its forces are only those within the cell. By the forces that set off that motion, the phonons' mean energy is 54 meV, and so the Huang–Rhys factor is 34. That makes the band 0.74 eV wide at half its height in the cold, and 0.84 eV at 300 K. The two states' parabolas cross 0.46 eV up, which is the classical barrier to capture without light. Any error in HSE06's gap passes into these energies. This capture is at the level (+1/0), 3.68 eV above the valence-band top and 1.32 eV below the conduction-band bottom. That isn't among the levels above, since the state at a charge of 0 misses being stable by 0.11 eV where it comes nearest. In that state the electron traps itself. 32% of its orbital is on one Ge, with 48% in all on three O nearby. The Ge's 4 bonds to O, of 1.78 Å, lengthen by between 0.06 and 0.24 Å. The Ge moves 0.25 Å relative to those neighbours.", "With the Fermi level at the valence-band top, the formation energy is 3.36 eV at a charge of 0. By these runs that charge is never stable.", "Cl₂ and O₂ are taken as no richer than at 1000 K and 1 bar, and all else is at 0 K. With the Fermi level less than 0.32 eV above the valence-band top its energy is below zero, so it would form until it had pushed the Fermi level back. The supercell's shape and volume were held, and the strain around this Cl reaches its images, so the formation energies may be too high or too low.", "Only the nearest neighbours are listed, so longer bonds may be left out. HSE06 often makes so wide a gap too narrow, by a few tenths of an eV or, in the widest, by over 2 eV, so levels may lie further from one edge or both than is given, and one just inside the true gap may be missed. The edges' error also passes into the formation energies of charged states, and of those with a shallow or localised carrier."], "on_the_method": {"known_error": "Twenty donors' levels were 0.15 eV from measured ones on average, but the seven deeper than 0.1 eV were 0.4 off and the worst 1.4; formation energies were 0.5 eV off for Schottky and Frenkel pairs, nearly all in halides, and a like calculation of neutral oxygen vacancies was 0.8 eV off."}}, "run_times": {"this_property": ["Our DFT code, r²SCAN single point (52 atoms, 16 k-points): 28 s on 4 vCPUs (Intel Xeon).", "Our DFT code, HSE06 single point with band energies (52 atoms, 12 k-points, bands at 1 k-point): 2.0 min on 32 vCPUs (AMD EPYC).", "Our DFT code, r²SCAN single point with band energies (52 atoms, 24 k-points, bands at 4 k-points): 14 s on 16 vCPUs (AMD EPYC).", "Our DFT code, r²SCAN DFPT Γ-point phonons, permittivity and Born charges with their ground state (52 atoms, 16 k-points, further k-points of its own for the field's response): 5.3 min on 16 vCPUs (Intel Xeon).", "pydefect, finite-size charge corrections, 19 runs: 2 to 12 s each on 4 vCPUs, summing to 84 s.", "Its runs, timed or not, include those on the perfect crystal, and any on an element, but not those behind its hull of competing phases."]}}